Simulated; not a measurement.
{"formula": "Tb2Al3Ge4", "space_group": "Cmce", "property": "optical response and colour of a metal", "method": {"name": "r²SCAN", "program": "our DFT code", "known_error": "In our tests on 21 metals, its reflectance near 633 nm missed the measured one by 4 percentage points in the median, but by 19 to 28 in copper, TiN and AuAl₂, and in an earlier test by 38 in VN."}, "notes": ["The spectrum is that of independent particles, without local fields or spin–orbit coupling. The free electrons' damping isn't calculated, but taken as 0.1 eV. The transitions between bands are smeared by 0.1 eV, and their lifetimes, which would smooth peaks and dips, are left out.", "A reflectance is a flat surface's at normal incidence, and the colour is that of its mirror reflection in daylight. They and ε are means over polarisations. The film is free-standing and has that mean ε, and the sunlight is AM1.5G. The sphere is far smaller than the wavelength, and a value for a range is a mean over photon energy.", "The 4f electrons of Tb are held in the core, so every transition from or to them is missing.", "The lowest plasmon is taken as the first energy at which ε₁ rises through zero with an ε₂ under 2, or under 5 if that zero is sharp. The strongest peak of energy loss can lie far higher. Over 8 eV ε₁ often grazes zero, so the plasmon can be many eV wide, and another zero could have counted. Its energy hasn't been tested against measurement.", "The remaining notes are on the crystal's structure and ground state.", "Tb is calculated as trivalent, with its 4f electrons held in the core, so their moment and levels are left out. Its PAW file is pslibrary's, regenerated with an added f projector that was set by agreement with VASP."], "structure": {"cell": {"a": 6.022, "b": 14.667, "c": 7.838}, "sites": [["Tb", "8f", 0, 0.1144, 0.419], ["Al", "4a", 0, 0, 0], ["Al", "8e", 0.25, 0.2845, 0.25], ["Ge", "8e", 0.25, 0.4552, 0.25], ["Ge", "8f", 0, 0.1866, 0.0545]], "relaxed_in": "r²SCAN", "starting_structure": "a calculated one from the Materials Project"}, "values": {"unscreened_plasma_energy_of_free_electrons_eV": 3.67, "least_unscreened_plasma_energy_over_polarisations_eV": 1.9, "polarisation_of_plasmon_and_onset": "along a", "lowest_plasmon_eV": 15.95, "interband_onset_eV": null, "reflectance_percent": {"450 nm": 61, "550 nm": 63, "633 nm": 63, "650 nm": 63}, "permittivity_at_633_nm": {"ε1": 1.2, "ε2": 35}, "interband_ε2": {"0.5 eV": 46, "0.75 eV": 38, "1 eV": 42, "1.25 eV": 44, "1.5 eV": 43, "2 eV": 35, "3 eV": 23, "5 eV": 8.2}, "colour_CIELAB": {"L*": 83, "a*": 0, "b*": 1, "C*": 1}, "sunlight_absorbed_by_an_opaque_piece_percent": 37, "daylight_through_a_10_nm_film_percent": 12, "width_of_hyperbolic_range_eV": 0.0, "absorption_of_a_small_sphere_in_water_um2_per_um3": {"400 to 700 nm": 9.2, "700 to 1350 nm": 2.9}, "mean_interband_ε2_from_800_to_2500_nm": 42}, "ground_state": {"method": "r²SCAN", "program": "our DFT code", "energy_above_hull_meV_per_atom": 55, "magnetic_order_without_4f_moments": "none"}, "notes_on_the_results": {"notes": ["The free electrons' plasma energy is 3.67 eV (5.2 along a, 1.9 along b and 3.1 along c). The plasmon is given for light polarised along a, where the crystal conducts best. That polarisation's ε₁ first rises through zero at 1.27 eV, but with an ε₂ of 36 that is too damped to count as a plasmon. The lowest zero that is sharp, or has little loss, is the plasmon at 15.95 eV.", "For light polarised along a, the ε₂ of the transitions between bands is already over 1 at 0.3 eV, the lowest energy that is looked at, so no onset is given. A clear window, in which it stays under 1 just above the plasmon, is looked for only where the plasmon lies under 5 eV.", "At 633 nm, by axis, ε is −3.7 + 29i along a, 12 + 38i along b and −4.8 + 39i along c. Depending on the polarisation, it reflects 62% along a, 60% along b and 66% along c, a contrast of 6 points.", "The absorption of a small sphere of it in water has no strong, clear peak between 0.5 and 5 eV, but rises to 52 μm² per μm³ by 5 eV. The sphere's plasmon needs ε₁ near −3.5 and a small ε₂.", "From 0.3 eV, the lowest energy that is looked at, to 1.26 eV, ε₁ is negative for one polarisation and positive for another, and that is the widest of several such stretches. But to count as hyperbolic it has to be larger in size than ε₂ in both, and no such range is 0.05 eV wide. Within that stretch it comes nearest at 0.68 eV, where ε is −35 + 47i along a, 24 + 33i along b and 29 + 46i along c."]}, "run_times": {"this_property": ["Our DFT code, r²SCAN single point with independent-particle optics (18 atoms, 160 k-points, 120 empty bands): 41 min on 16 vCPUs (AMD EPYC)."]}}